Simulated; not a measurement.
{"formula": "NaCeO(PO4)", "space_group": "C2/c", "property": "refractive index and optical absorption", "method": {"name": "r²SCAN by independent particles, moved to HSE06's gap, without excitons, local fields, phonons or spin–orbit coupling", "program": "dft", "known_error": "In our tests on 54 crystals with direct gaps over 1.2 eV, it missed the refractive index measured below the gap by 3% on average, while Abbe numbers were about a quarter too high, and absorption near the edge was often only half the measured."}, "notes": ["Local fields, which are strong in a molecule or a molecular ion, would lower the index most along its bonds, and can halve the birefringence. r²SCAN misplaces the f levels of Ce, so the transitions from or to them are unreliable.", "The onsets share the error of HSE06's gap. In our three tests on gaps that end in an empty f level, HSE06 without spin–orbit coupling lay 0 to 1.1 eV above the measured optical gap.", "Coordinates of k are in the reciprocal axes of the conventional cell.", "The remaining notes are on the crystal's structure and ground state.", "The gap in r²SCAN is typically 20 to 30% too narrow, by our tests."], "caution": "Some of these results are doubtful; see the notes after them.", "structure": {"cell": {"a": 7.143, "b": 9.067, "c": 7.771, "beta": 112.97}, "sites": [["Na", "4e", 0, 0.3386, 0.25], ["Ce", "4a", 0, 0, 0], ["P", "4e", 0, 0.6715, 0.25], ["O", "4e", 0, 0.0879, 0.25], ["O", "8f", 0.0964, 0.2299, 0.6442], ["O", "8f", 0.1609, 0.4306, 0.89]], "relaxed_in": "r²SCAN", "starting_structure": "a calculated one from the Alexandria database"}, "values": {"refractive_index_at_long_wavelengths": 1.77, "electronic_permittivity": 3.14, "refractive_index_at_589_nm": 1.81, "refractive_index_at_589_nm_by_polarisation": {"nearly perpendicular to the bc plane": 1.73, "along b": 1.76, "at 6° from c": 1.94}, "birefringence_at_long_wavelengths": 0.188, "birefringence_at_589_nm": 0.207, "abbe_number": 25, "onset_of_direct_absorption_at_1_per_μm_eV": 4.24, "onset_above_band_gap_eV": 0.23, "onset_of_direct_absorption_at_10_per_μm_eV": 4.51, "direct_absorption_at_589_nm_per_μm": 0, "efficiency_of_an_ideal_solar_cell_0.5_μm_thick_by_direct_absorption_percent": 0.0}, "ground_state": {"method": "r²SCAN", "program": "dft", "energy_above_hull_meV_per_atom": 43, "magnetic_order": "none"}, "notes_on_the_results": {"notes": ["Every transition is moved up by 1.72 eV, which makes the least direct gap 4.02 eV, as in HSE06. That is also its band gap, to within 0.02 eV.", "The transition across r²SCAN's least direct gap, at a point near k = (0.45, 0.05, 0.02), is forbidden or nearly so: its Kane energy 2|p|²/m is under 0.01 eV. No transition at that point up to 3.0 eV higher has a mean Kane energy of 1 eV.", "The polarisations' onsets lie close together: their spread, from where one reaches 1 per μm to where all do, is 0.06 eV.", "Up to 11 eV, the mean ε₂, smoothed by 0.1 eV, has peaks of 3.0 at 4.9 eV, 2.3 at 6.0 eV, 2.3 at 6.9 eV and 3.0 at 10.1 eV.", "Spin–orbit coupling, which is left out, narrows the least direct gap by 0.12 eV, and may move the onsets by as much."]}, "run_times": {"this_property": ["HSE06 single point with band energies (16 atoms, 45 k-points, bands at 8 k-points): 1.9 min on 16 vCPUs (Intel Xeon).", "r²SCAN single point with independent-particle optics (16 atoms, 84 k-points, 130 bands, k·p interpolation between the k-points): 4.0 min on 4 vCPUs (Intel Xeon).", "r²SCAN single point with independent-particle optics (16 atoms, 84 k-points, 1 k-point for the optics, 48 empty bands): 65 s on 4 vCPUs (Intel Xeon).", "Together these used 51 vCPU-minutes."]}}